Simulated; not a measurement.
{"material": "Ti₄P₃ on O-terminated diamond(001)", "family": "contacts to diamond", "design": {"semiconductor": "diamond", "face": "(001)", "contact": "Ti4P3", "termination": "O"}, "name": "Ti₄P₃ on O-terminated diamond(001)", "semiconductor": "diamond", "semiconductor_face": "(001)", "contact": "Ti4P3", "contact_structure": "relaxed from COD 1539452", "contact_space_group": "I-43d", "spin": "none, so any magnetic order is left out", "terminating_element": "O", "segregated_element": null, "method": "Periodic cells of alternating semiconductor and contact, each with two interfaces and its own orientation of the contact, which takes the strain. The learned potential PET-MAD chose each cell's endings and arrangement. Our DFT code then relaxed all but the semiconductor's middle in r²SCAN (PAW, 480 eV). A barrier joins r²SCAN's Fermi level to the bulk's HSE06 band edges through the electrostatic potential in that middle, with spin–orbit coupling in the valence edge. It and the interface energy are means of the cell's two interfaces. The interface energy is against the bulk semiconductor and the strained contact, whose strain energy is the learned potential's, at the chemical potentials given, which are in the middle of any range that is left free, and against the pure element for any added atoms. That with no reservoir has each cell at the potentials that favour it least, of those that the two crystals allow. A relaxation has settled once its forces are under 0.12 eV/Å and the next step promises under 0.03 eV, or once they are under 0.35 eV/Å and two steps have gained under 0.03 eV.", "check_against_measurements": {"summary": "This method failed its comparison with measurements on such contacts. Against published hole barriers of 38 contacts on bare or terminated diamond, it was 0.62 eV off (root mean square), and 0.31 eV too high on average. The difference between two contacts or terminations was 0.66 eV off, which ties with the 0.67 eV of predicting none. Compounds and interface energies are unchecked. That comparison came before terminated faces were made to keep their order, and a rerun of most of those cases was no better. The calculated gap is 5.30 eV, against a measured 5.47 (as quoted by Baumann and Nemanich, Journal of Applied Physics 83, 2072, 1998). So these values are this method's, and aren't known to be a real contact's.", "properties": {}}, "notes": ["with one cell, the barrier is that of the arrangement found, and another search could give a different one", "the interface energy includes the added atoms' binding, against their own gas or crystal, so it can be negative", "every interface is clean and at 0 K; the search lets the outer 3 to 4 Å of each crystal mix, which for a reactive metal can take up most or all of the contact, as that may be only 11 Å thick", "the search is short and can miss the lowest arrangement, and the barriers have no image lowering or band bending", "the k-mesh is shifted to leave out the zone's centre, so states at a band's very edge aren't sampled; a negative barrier means that the Fermi level lies in the band, and its size is rough", "VASP supplied the band edges' small steps from the k-mesh to the true extrema, and the spin–orbit shift", "each face has one terminating atom for each of its outer atoms, and the search favoured arrangements that keep that layer on it under the contact"], "electron_barrier_eV": 3.01, "hole_barrier_eV": 2.29, "hse06_band_gap_eV": 5.3, "interface_energy_J_per_m2": -3.56, "interface_energy_with_no_reservoir_J_per_m2": -3.21, "values_are": "means over the cells", "cells_without_a_result": 0, "barrier_standard_error_eV": 0.52, "barrier_standard_error_is": "from the 0.52 eV by which such a contact's cells usually scatter", "chemical_potentials_against_the_elements_eV": {"C": 0.0, "Ti": -1.1, "P": -1.47}, "cells": [{"contact_face": "(100)", "contact_strains_percent": [-3.9, -3.9], "area_angstrom2": 50.7, "formula": "C144O16P18Ti26", "electron_barrier_eV": 3.01, "hole_barrier_eV": 2.29, "interface_energy_J_per_m2": -3.56, "k_mesh": [4, 4, 1], "largest_force_eV_per_angstrom": 0.331, "relaxation_settled": true, "thickest_mixed_layer_angstrom": 0.0, "contact_atoms": 44, "contact_atoms_over_3.6_angstrom_from_the_semiconductors": 35, "structure_from_the_learned_potential": {"lattice_angstrom": [[5.035, 5.035, 0.0], [-5.035, 5.035, 0.0], [-2.442, -0.624, 31.943]], "species": ["Ti", "Ti", "P", "P", "Ti", "Ti", "P", "P", "P", "Ti", "Ti", "Ti", "Ti", "O", "O", "O", "O", "O", "O", "O", "O", "C", "C", "C", "C", "C", "C", "C", "C", "C", "C", "C", "C", "C", "C", "C", "C", "C", "C", "C", "C", "C", "C", "C", "C", "C", "C", "C", "C", "C", "C", "C", "C", "C", "C", "C", "C", "C", "C", "C", "C", "C", "C", "C", "C", "C", "C", "C", "C", "C", "C", "C", "C", "C", "C", "C", "C", "C", "C", "C", "C", "C", "C", "C", "C", "C", "C", "C", "C", "C", "C", "C", "C", "C", "C", "C", "C", "C", "C", "C", "C", "C", "C", "C", "C", "C", "C", "C", "C", "C", "C", "C", "C", "C", "C", "C", "C", "C", "C", "C", "C", "C", "C", "C", "C", "C", "C", "C", "C", "C", "C", "C", "C", "C", "C", "C", "C", "C", "C", "C", "C", "C", "C", "C", "C", "C", "C", "C", "C", "C", "C", "C", "C", "C", "C", "C", "C", "C", "C", "C", "C", "C", "C", "C", "C", "O", "O", "O", "O", "O", "O", "O", "O", "Ti", "Ti", "Ti", "Ti", "P", "P", "P", "P", "Ti", "Ti", "Ti", "Ti", "P", "P", "Ti", "Ti", "P", "Ti", "Ti", "P", "P", "Ti", "Ti", "P", "Ti", "Ti", "P", "P", "Ti", "Ti", "P"], "cartesian_positions_angstrom": [[1.528, 3.075, -13.16], [-0.943, 1.904, -13.135], [-0.371, 4.305, -12.288], [-4.064, 5.714, -12.252], [-2.756, 3.671, -11.893], [-1.667, 6.318, -11.885], [0.215, 7.648, -11.315], [2.088, 3.221, -10.861], [-1.507, 1.81, -10.76], [-3.709, 6.359, -9.484], [1.464, 6.401, -9.474], [-1.236, 3.774, -9.227], [-1.264, 8.725, -9.213], [0.119, 5.057, -8.457], [-4.973, 5.039, -8.44], [0.12, 7.539, -8.389], [0.108, 2.528, -8.377], [-2.514, 5.05, -8.383], [2.551, 5.037, -8.358], [-2.484, 2.53, -8.303], [-2.465, 7.5, -8.293], [0.466, 5.034, -7.094], [-4.585, 5.034, -7.09], [-2.941, 5.029, -7.059], [0.462, 7.558, -7.046], [0.467, 2.527, -7.043], [2.102, 5.032, -7.051], [2.092, 7.557, -7.01], [2.102, 2.516, -7.004], [0.089, 6.289, -6.261], [0.083, 1.256, -6.254], [0.089, 8.82, -6.255], [0.091, 3.785, -6.255], [-2.595, 3.778, -6.227], [2.443, 6.289, -6.224], [2.444, 3.78, -6.222], [-2.601, 6.288, -6.223], [-1.254, 6.295, -5.432], [-1.256, 1.257, -5.418], [-1.25, 3.79, -5.421], [-1.25, 8.81, -5.424], [1.259, 3.784, -5.266], [1.264, 6.291, -5.266], [-3.783, 6.288, -5.264], [-3.778, 3.786, -5.266], [-1.252, 2.524, -4.494], [-1.255, 7.551, -4.495], [3.779, 5.033, -4.492], [-1.256, 5.047, -4.491], [1.255, 7.557, -4.41], [1.255, 2.52, -4.408], [1.256, 5.037, -4.404], [-3.779, 5.035, -4.403], [0.0, 0.0, -3.561], [0.0, 2.518, -3.561], [-2.518, 2.518, -3.561], [-2.518, 5.036, -3.561], [2.518, 2.518, -3.561], [2.518, 5.036, -3.561], [0.0, 5.036, -3.561], [0.0, 7.553, -3.561], [0.0, 1.259, -2.67], [0.0, 3.777, -2.67], [-2.518, 3.777, -2.67], [-2.518, 6.294, -2.67], [2.518, 3.777, -2.67], [2.518, 6.294, -2.67], [0.0, 6.294, -2.67], [0.0, 8.812, -2.67], [-3.777, 3.777, -1.78], [1.259, 1.259, -1.78], [-1.259, 1.259, -1.78], [-1.259, 3.777, -1.78], [-1.259, 6.294, -1.78], [3.777, 3.777, -1.78], [1.259, 3.777, -1.78], [1.259, 6.294, -1.78], [-3.777, 5.036, -0.89], [1.259, 2.518, -0.89], [-1.259, 2.518, -0.89], [-1.259, 5.036, -0.89], [-1.259, 7.553, -0.89], [3.777, 5.036, -0.89], [1.259, 5.036, -0.89], [1.259, 7.553, -0.89], [-2.518, 2.518, 0.0], [-2.518, 5.036, 0.0], [0.0, 0.0, 0.0], [0.0, 2.518, 0.0], [0.0, 5.036, 0.0], [0.0, 7.553, 0.0], [2.518, 2.518, 0.0], [2.518, 5.036, 0.0], [-2.518, 3.777, 0.89], [-2.518, 6.294, 0.89], [0.0, 1.259, 0.89], [0.0, 3.777, 0.89], [0.0, 6.294, 0.89], [0.0, 8.812, 0.89], [2.518, 3.777, 0.89], [2.518, 6.294, 0.89], [-1.259, 1.259, 1.78], [-1.259, 3.777, 1.78], [-3.777, 3.777, 1.78], [1.259, 1.259, 1.78], [1.259, 3.777, 1.78], [1.259, 6.294, 1.78], [-1.259, 6.294, 1.78], [3.777, 3.777, 1.78], [-1.259, 2.518, 2.67], [-1.259, 5.036, 2.67], [-3.777, 5.036, 2.67], [1.259, 2.518, 2.67], [1.259, 5.036, 2.67], [1.259, 7.553, 2.67], [-1.259, 7.553, 2.67], [3.777, 5.036, 2.67], [0.0, 0.0, 3.561], [0.0, 2.518, 3.561], [-2.518, 2.518, 3.561], [-2.518, 5.036, 3.561], [2.518, 2.518, 3.561], [2.518, 5.036, 3.561], [0.0, 5.036, 3.561], [0.0, 7.553, 3.561], [2.528, 3.778, 4.444], [-2.508, 6.292, 4.445], [-2.519, 3.779, 4.442], [-0.007, 6.283, 4.452], [-0.013, 8.814, 4.443], [0.001, 1.262, 4.444], [2.524, 6.292, 4.44], [-0.006, 3.784, 4.453], [1.265, 3.79, 5.306], [1.255, 8.815, 5.297], [-3.769, 6.309, 5.314], [1.268, 6.295, 5.324], [-1.261, 6.281, 5.358], [-1.264, 1.26, 5.347], [3.773, 3.779, 5.363], [-1.273, 3.778, 5.375], [1.281, 2.569, 6.173], [-3.767, 5.023, 6.172], [1.258, 7.577, 6.182], [1.277, 5.007, 6.203], [-1.254, 7.515, 6.249], [3.775, 5.071, 6.259], [-1.275, 2.495, 6.272], [-1.265, 5.051, 6.293], [-4.991, 5.052, 7.075], [0.032, 2.514, 7.097], [0.039, 7.536, 7.102], [2.5, 2.529, 7.117], [0.038, 5.038, 7.135], [2.447, 7.553, 7.143], [-2.578, 5.05, 7.144], [2.499, 5.028, 7.173], [0.141, 3.76, 7.894], [0.404, 1.266, 7.923], [0.063, 8.813, 7.925], [-2.967, 6.338, 7.937], [2.057, 6.294, 7.976], [0.4, 6.276, 7.993], [2.716, 3.764, 8.02], [-2.663, 3.789, 8.03], [-1.105, 8.817, 8.73], [1.151, 8.826, 8.78], [0.686, 3.702, 8.998], [-1.68, 3.824, 8.98], [-0.078, 1.246, 9.182], [-2.606, 6.482, 9.258], [2.417, 6.323, 9.304], [-0.004, 6.242, 9.331], [2.366, 3.307, 10.106], [-1.164, 2.238, 10.274], [-1.54, 5.361, 10.476], [1.27, 6.167, 10.947], [0.226, 3.979, 11.442], [-2.972, 3.592, 11.79], [3.528, 5.12, 11.795], [-2.176, 6.885, 12.322], [-4.205, 5.663, 12.582], [-0.211, 8.163, 12.644], [1.705, 3.775, 13.335], [-0.952, 4.98, 13.363], [1.052, 6.259, 13.702], [-0.327, 2.514, 13.807], [3.426, 5.596, 14.402], [-2.702, 3.172, 14.404], [0.355, 9.418, 14.775], [-3.485, 6.342, 15.273], [-0.83, 7.446, 15.296], [-1.528, 5.07, 15.755], [2.256, 3.688, 15.744], [0.912, 5.634, 16.158], [-0.185, 3.123, 16.193], [2.878, 6.89, 16.633], [-3.398, 3.845, 17.118], [4.125, 4.906, 17.129], [1.027, 1.226, 17.673], [-0.302, 7.522, 17.683], [-1.639, 5.575, 18.329], [2.364, 3.168, 18.314], [0.372, 4.388, 18.408]]}, "structure_relaxed_in_r2scan": {"lattice_angstrom": [[5.035, 5.035, 0.0], [-5.035, 5.035, 0.0], [-2.704, -0.715, 32.01]], "species": ["Ti", "Ti", "P", "P", "Ti", "Ti", "P", "P", "P", "Ti", "Ti", "Ti", "Ti", "O", "O", "O", "O", "O", "O", "O", "O", "C", "C", "C", "C", "C", "C", "C", "C", "C", "C", "C", "C", "C", "C", "C", "C", "C", "C", "C", "C", "C", "C", "C", "C", "C", "C", "C", "C", "C", "C", "C", "C", "C", "C", "C", "C", "C", "C", "C", "C", "C", "C", "C", "C", "C", "C", "C", "C", "C", "C", "C", "C", "C", "C", "C", "C", "C", "C", "C", "C", "C", "C", "C", "C", "C", "C", "C", "C", "C", "C", "C", "C", "C", "C", "C", "C", "C", "C", "C", "C", "C", "C", "C", "C", "C", "C", "C", "C", "C", "C", "C", "C", "C", "C", "C", "C", "C", "C", "C", "C", "C", "C", "C", "C", "C", "C", "C", "C", "C", "C", "C", "C", "C", "C", "C", "C", "C", "C", "C", "C", "C", "C", "C", "C", "C", "C", "C", "C", "C", "C", "C", "C", "C", "C", "C", "C", "C", "C", "C", "C", "C", "C", "C", "C", "O", "O", "O", "O", "O", "O", "O", "O", "Ti", "Ti", "Ti", "Ti", "P", "P", "P", "P", "Ti", "Ti", "Ti", "Ti", "P", "P", "Ti", "Ti", "P", "Ti", "Ti", "P", "P", "Ti", "Ti", "P", "Ti", "Ti", "P", "P", "Ti", "Ti", "P"], "cartesian_positions_angstrom": [[1.732, 3.042, -13.227], [-0.741, 1.856, -13.154], [-0.162, 4.285, -12.39], [-3.842, 5.686, -12.267], [-2.516, 3.633, -11.94], [-1.448, 6.287, -11.967], [0.39, 7.674, -11.351], [2.278, 3.218, -10.922], [-1.323, 1.76, -10.718], [-3.79, 6.443, -9.616], [1.502, 6.42, -9.572], [-1.238, 3.776, -9.134], [-1.259, 8.739, -9.136], [0.099, 5.047, -8.448], [-4.991, 5.041, -8.427], [0.116, 7.527, -8.394], [0.114, 2.529, -8.37], [-2.544, 5.046, -8.41], [2.551, 5.029, -8.351], [-2.488, 2.524, -8.304], [-2.476, 7.51, -8.294], [0.457, 5.034, -7.098], [-4.592, 5.034, -7.097], [-2.95, 5.035, -7.08], [0.458, 7.552, -7.059], [0.472, 2.523, -7.044], [2.096, 5.028, -7.052], [2.089, 7.559, -7.012], [2.1, 2.515, -7.008], [0.086, 6.288, -6.257], [0.083, 1.255, -6.253], [0.08, 8.817, -6.258], [0.085, 3.781, -6.253], [-2.59, 3.783, -6.232], [2.45, 6.292, -6.224], [2.448, 3.78, -6.218], [-2.591, 6.285, -6.226], [-1.252, 6.291, -5.426], [-1.249, 1.26, -5.421], [-1.251, 3.786, -5.419], [-1.25, 8.815, -5.419], [1.26, 3.783, -5.255], [1.26, 6.287, -5.259], [-3.776, 6.284, -5.259], [-3.777, 3.784, -5.262], [-1.257, 2.522, -4.498], [-1.255, 7.554, -4.497], [3.782, 5.036, -4.496], [-1.254, 5.041, -4.493], [1.257, 7.553, -4.408], [1.256, 2.515, -4.408], [1.256, 5.036, -4.402], [-3.78, 5.034, -4.403], [0.0, 0.0, -3.561], [0.0, 2.518, -3.561], [-2.518, 2.518, -3.561], [-2.518, 5.036, -3.561], [2.518, 2.518, -3.561], [2.518, 5.036, -3.561], [0.0, 5.036, -3.561], [0.0, 7.553, -3.561], [0.0, 1.259, -2.67], [0.0, 3.777, -2.67], [-2.518, 3.777, -2.67], [-2.518, 6.294, -2.67], [2.518, 3.777, -2.67], [2.518, 6.294, -2.67], [0.0, 6.294, -2.67], [0.0, 8.812, -2.67], [-3.777, 3.777, -1.78], [1.259, 1.259, -1.78], [-1.259, 1.259, -1.78], [-1.259, 3.777, -1.78], [-1.259, 6.294, -1.78], [3.777, 3.777, -1.78], [1.259, 3.777, -1.78], [1.259, 6.294, -1.78], [-3.777, 5.036, -0.89], [1.259, 2.518, -0.89], [-1.259, 2.518, -0.89], [-1.259, 5.036, -0.89], [-1.259, 7.553, -0.89], [3.777, 5.036, -0.89], [1.259, 5.036, -0.89], [1.259, 7.553, -0.89], [-2.518, 2.518, 0.0], [-2.518, 5.036, 0.0], [0.0, 0.0, 0.0], [0.0, 2.518, 0.0], [0.0, 5.036, 0.0], [0.0, 7.553, 0.0], [2.518, 2.518, 0.0], [2.518, 5.036, 0.0], [-2.518, 3.777, 0.89], [-2.518, 6.294, 0.89], [0.0, 1.259, 0.89], [0.0, 3.777, 0.89], [0.0, 6.294, 0.89], [0.0, 8.812, 0.89], [2.518, 3.777, 0.89], [2.518, 6.294, 0.89], [-1.259, 1.259, 1.78], [-1.259, 3.777, 1.78], [-3.777, 3.777, 1.78], [1.259, 1.259, 1.78], [1.259, 3.777, 1.78], [1.259, 6.294, 1.78], [-1.259, 6.294, 1.78], [3.777, 3.777, 1.78], [-1.259, 2.518, 2.67], [-1.259, 5.036, 2.67], [-3.777, 5.036, 2.67], [1.259, 2.518, 2.67], [1.259, 5.036, 2.67], [1.259, 7.553, 2.67], [-1.259, 7.553, 2.67], [3.777, 5.036, 2.67], [0.0, 0.0, 3.561], [0.0, 2.518, 3.561], [-2.518, 2.518, 3.561], [-2.518, 5.036, 3.561], [2.518, 2.518, 3.561], [2.518, 5.036, 3.561], [0.0, 5.036, 3.561], [0.0, 7.553, 3.561], [2.524, 3.78, 4.445], [-2.512, 6.294, 4.448], [-2.518, 3.772, 4.447], [-0.001, 6.287, 4.452], [-0.006, 8.813, 4.446], [-0.002, 1.262, 4.452], [2.521, 6.292, 4.45], [-0.006, 3.779, 4.451], [1.262, 3.785, 5.307], [1.257, 8.812, 5.307], [-3.77, 6.307, 5.323], [1.264, 6.289, 5.33], [-1.257, 6.277, 5.354], [-1.265, 1.264, 5.354], [3.774, 3.777, 5.368], [-1.27, 3.776, 5.371], [1.271, 2.568, 6.183], [-3.78, 5.018, 6.176], [1.254, 7.568, 6.186], [1.272, 5.0, 6.209], [-1.256, 7.509, 6.251], [3.773, 5.072, 6.266], [-1.276, 2.5, 6.274], [-1.271, 5.045, 6.284], [-4.996, 5.042, 7.09], [0.024, 2.508, 7.106], [0.037, 7.526, 7.111], [2.501, 2.52, 7.126], [0.024, 5.038, 7.139], [2.451, 7.549, 7.144], [-2.579, 5.04, 7.141], [2.496, 5.02, 7.18], [0.124, 3.761, 7.914], [0.391, 1.261, 7.952], [0.065, 8.806, 7.934], [-2.956, 6.317, 7.944], [2.06, 6.296, 7.986], [0.405, 6.275, 7.999], [2.712, 3.749, 8.024], [-2.651, 3.779, 8.031], [-1.101, 8.801, 8.726], [1.16, 8.814, 8.774], [0.761, 3.748, 8.955], [-1.67, 3.802, 8.972], [-0.077, 1.28, 9.209], [-2.585, 6.464, 9.249], [2.412, 6.323, 9.307], [0.006, 6.241, 9.328], [2.377, 3.269, 10.117], [-1.23, 2.145, 10.403], [-1.534, 5.328, 10.483], [1.28, 6.12, 10.956], [0.244, 3.926, 11.408], [-3.014, 3.54, 11.752], [3.514, 4.99, 11.759], [-2.24, 6.793, 12.311], [-4.241, 5.52, 12.619], [-0.27, 8.044, 12.647], [1.627, 3.63, 13.378], [-0.99, 4.892, 13.341], [1.001, 6.151, 13.719], [-0.394, 2.379, 13.787], [3.371, 5.462, 14.429], [-2.749, 3.059, 14.405], [0.306, 9.292, 14.773], [-3.522, 6.21, 15.276], [-0.868, 7.325, 15.299], [-1.562, 4.948, 15.751], [2.203, 3.548, 15.774], [0.865, 5.522, 16.166], [-0.228, 2.976, 16.177], [2.828, 6.76, 16.658], [-3.44, 3.718, 17.111], [4.077, 4.788, 17.165], [0.986, 1.106, 17.676], [-0.354, 7.398, 17.705], [-1.673, 5.436, 18.379], [2.297, 3.059, 18.401], [0.315, 4.259, 18.36]]}}], "notes_on_the_results": {"notes": ["the search could add or remove atoms at the chemical potentials given, as if from a reservoir, and the interface energy includes what that gained; had the two crystals been their only source, with pure elements left over, the same cells would give −3.21 J/m², or less if those elements reacted in turn"]}, "run_times": ["structure search with the learned potential PET-MAD, 2 runs (204 to 218 atoms): 1,604 to 1,753 s each on 16 vCPUs (AMD EPYC).", "r²SCAN relaxation in our DFT code (204 atoms): 703 s on 16 vCPUs (Intel Xeon).", "r²SCAN single point in our DFT code (204 atoms): 1,064 s on 16 vCPUs (Intel Xeon)."]}